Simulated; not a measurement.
{"formula": "CuGa", "space_group": "C2/m", "property": "plasma frequency and Fermi velocity", "method": {"name": "r²SCAN", "program": "The DFT code and BoltzTraP2 26.3.1", "known_error": "In our tests on 28 metals, its plasma frequencies missed the measured ones by 13% in the median and were mostly too high, most of all in the magnets Fe and FeSn, at 1.7 and 2.6 times the measured."}, "notes": ["BoltzTraP2 interpolated the bands from 1113 irreducible k-points. The sums over the Fermi surface are at 300 K, without spin–orbit coupling. The plasma frequency is Drude's, unscreened. All electrons are taken to have one mean free path λ, which isn't calculated. Correlations that make electrons heavier are left out."], "structure": {"cell": {"a": 11.991, "b": 4.075, "c": 6.929, "beta": 124.82}, "sites": [["Cu", "2a", 0, 0, 0], ["Cu", "4i", 0.112, 0, 0.7761], ["Cu", "4i", 0.2561, 0, 0.2385], ["Ga", "2d", 0, 0.5, 0.5], ["Ga", "4i", 0.1559, 0, 0.4611], ["Ga", "4i", 0.3804, 0, 1]], "relaxed_in": "r²SCAN", "starting_structure": "a calculated one from the Open Quantum Materials Database"}, "values": {"plasma_frequency_eV": 6.89, "rms_fermi_velocity_1e5_m_per_s": 10.4, "resistivity_times_mean_free_path_1e-16_ohm_m2": 11.4, "lowest_plasma_frequency_eV": 6.17, "highest_plasma_frequency_eV": 7.48, "resistivity_times_mean_free_path_along_best_axis_1e-16_ohm_m2": 9.97, "resistivity_times_mean_free_path_along_worst_axis_1e-16_ohm_m2": 13.6}, "ground_state": {"method": "r²SCAN", "program": "dft", "energy_above_hull_meV_per_atom": 11, "magnetic_order": "none"}, "notes_on_the_results": {"notes": ["The plasma frequency is 7.48 eV along b, 6.95 at 7° from c and 6.17 at 7° from the normal to the bc plane, with a root mean square of 6.89. On their own k-mesh, these sums have 0.23 states per eV and atom at the Fermi level.", "The resistivity times λ is 9.97 × 10⁻¹⁶ Ω m² along b, 11.2 at 3° from c and 13.6 at 3° from the normal to the bc plane, with a harmonic mean of 11.4.", "The remaining notes are on the crystal's structure and ground state.", "The crystal lies 11 meV per atom above another structure of this formula, one from our own calculations in space group C2/m too but with its atoms arranged differently."]}, "run_times": {"this_property": ["r²SCAN single point with band energies, 5 runs (10 atoms, 320 k-points): from 12 s (bands at 152 k-points) to 29 s (bands at 1,113 k-points) on 16 vCPUs (AMD EPYC), summing to 89 s.", "BoltzTraP2, band interpolation and Boltzmann transport, 3 runs (10 atoms, 5 bands): from 10 s (152 irreducible k-points) to 11 s (1,113 irreducible k-points) on 4 vCPUs (AMD EPYC), summing to 32 s.", "Together these used 26 vCPU-minutes."]}}